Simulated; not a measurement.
{"formula": "Ba2Mg3Ga2", "space_group": "C2/m", "property": "relaxed structure and formation energy", "method": {"name": "r²SCAN", "program": "dft", "known_error": "On alloys and other crystals with few anions or none in our tests, it missed measured formation enthalpies by 0.05 eV per atom and volumes by 1.5% on average. Its competing phases and elements may have used any of our builds. Put on one zero, their energies agreed within 0.13 meV per atom in nine of ten, but about one magnetic run in fifty ended in another state."}, "notes": ["A learned potential took the relaxation's first steps, and DFT finished it. No distortion of lower symmetry was looked for, except any that an order of spins or orbitals brings, so the crystal may be unstable against one.", "The hull is built from a list of measured and predicted phases of these elements, in the same method. Most of those were relaxed by a learned potential and then loosely by DFT, which in a few left the potential's cell as it was.", "The states at the Fermi level are averaged over about 0.1 eV.", "A label such as Mg1 counts that element's sites, in the structure's order.", "The formation energy is relative to bcc Ba, hcp Mg and α-Ga.", "Our list of phases has no other structure of this formula, so none was compared."], "values": {"formation_energy_eV_per_atom": -0.28, "energy_above_hull_meV_per_atom": 45, "cohesive_energy_eV_per_atom": 2.41, "band_gap_eV": 0.0, "states_at_fermi_level_per_eV_per_atom": 0.46, "unenhanced_sommerfeld_coefficient_mJ_per_K2_per_mol_of_atoms": 1.09, "density_g_per_cm3": 3.83, "volume_Å3_per_atom": 30.18, "magnetic_order": "none", "dimensions_of_bonding": 3, "is_polar": false, "nearest_neighbours_Å": {"Mg–Ga": 2.7, "Ba–Ga": 3.43}, "neighbours": {"Ba": "5 Ga (1 at 3.43, 2 at 3.60 and 2 at 3.67 Å), 3 Ba (1 at 3.62 and 2 at 4.20 Å) and 7 Mg at 3.73 to 4.14 Å", "Mg1": "2 Ga at 2.70 Å (180° apart), 6 Mg (4 at 3.51 and 2 at 3.53 Å) and 4 Ba at 3.73 Å", "Mg2": "3 Ga (2 at 2.75 and 1 at 3.16 Å), 5 Mg (2 at 2.99, 2 at 3.51 and 1 at 3.53 Å) and 5 Ba at 3.78 to 4.14 Å", "Ga": "4 Mg (1 at 2.70, 2 at 2.75 and 1 at 3.16 Å) and 5 Ba (1 at 3.43, 2 at 3.60 and 2 at 3.67 Å)"}, "lowest_mixture_of_other_formulas": [{"formula": "BaMgGa", "space_group": "P4/nmm", "share_of_atoms": 0.783, "formation_energy_eV_per_atom": -0.372, "structure_is_from": "OQMD"}, {"formula": "Ba2Mg17", "space_group": "R-3m", "share_of_atoms": 0.118, "formation_energy_eV_per_atom": -0.068, "structure_is_from": "the Materials Project"}, {"formula": "BaMg5Ga2", "space_group": "Immm", "share_of_atoms": 0.099, "formation_energy_eV_per_atom": -0.261, "structure_is_from": "OQMD"}], "energy_above_that_mixture_meV_per_atom": 45}, "structure": {"cell": {"a": 11.806, "b": 4.769, "c": 7.672, "beta": 102}, "sites": [["Ba", "4i", 0.3883, 0, 0.6294], ["Mg", "2a", 0, 0, 0], ["Mg", "4i", 0.3053, 0, 0.1007], ["Ga", "4i", 0.1208, 0, 0.7373]], "relaxed_in": "r²SCAN", "before_relaxation": {"source": "a calculated one from the Alexandria database", "space_group": "C2/m", "cell": {"a": 11.903, "b": 4.802, "c": 7.654, "beta": 102.68}, "sites": [["Ba", "4i", 0.3864, 0, 0.6343], ["Mg", "2a", 0, 0, 0], ["Mg", "4i", 0.3043, 0, 0.1047], ["Ga", "4i", 0.1164, 0, 0.7299]]}}, "notes_on_the_results": {"notes": ["The relaxation ended with a net 0.13 μB in its cell of 7 atoms, which counts as only a trace, so the final run had no spin."]}, "run_times": {"relaxation_and_ground_state": ["The learned potential PET-MAD, first guess at the structure, which DFT may not use (7 atoms): 13 s on 4 vCPUs (AMD EPYC).", "r²SCAN single point, 3 runs (7 atoms): from 12 s (192 k-points, light settings) to 20 s (192 k-points, spin-polarised, light settings) on 4 vCPUs (AMD EPYC), summing to 50 s.", "r²SCAN single point (7 atoms, 512 k-points): 10 s on 16 vCPUs (AMD EPYC).", "r²SCAN relaxation (7 atoms, 192 k-points, spin-polarised, 6 steps): 21 s on 16 vCPUs (AMD EPYC).", "r²SCAN single point with band energies (7 atoms, 225 k-points, bands at 362 k-points): 13 s on 16 vCPUs (AMD EPYC).", "Together these used 16 vCPU-minutes."]}}